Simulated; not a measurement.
{"formula": "VW2Cr", "space_group": "Fm-3m", "property": "plasma frequency and Fermi velocity", "method": {"name": "r²SCAN", "program": "The DFT code and BoltzTraP2 26.3.1", "known_error": "In our tests on 28 metals, its plasma frequencies missed the measured ones by 13% in the median and were mostly too high, most of all in the magnets Fe and FeSn, at 1.7 and 2.6 times the measured."}, "notes": ["BoltzTraP2 interpolated the bands from 1903 irreducible k-points. The sums over the Fermi surface are at 300 K, without spin–orbit coupling. The plasma frequency is Drude's, unscreened. All electrons are taken to have one mean free path λ, which isn't calculated. Correlations that make electrons heavier are left out.", "The remaining notes are on the crystal's structure and ground state.", "r²SCAN puts the magnetic metals Cr, Fe and Co too low in energy beside many of their compounds, so one that has been made can seem unstable, most of all where that element is among its competing phases."], "structure": {"cell": {"a": 6.074}, "sites": [["V", "4a", 0, 0, 0], ["W", "8c", 0.25, 0.25, 0.25], ["Cr", "4b", 0.5, 0.5, 0.5]], "relaxed_in": "r²SCAN", "starting_structure": "a calculated one from the Alexandria database"}, "values": {"plasma_frequency_eV": 6.54, "rms_fermi_velocity_1e5_m_per_s": 6.77, "resistivity_times_mean_free_path_1e-16_ohm_m2": 8.46}, "ground_state": {"method": "r²SCAN", "program": "dft", "energy_above_hull_meV_per_atom": 92, "magnetic_order": "none"}, "notes_on_the_results": {"notes": ["On their own k-mesh, these sums have 0.50 states per eV and atom at the Fermi level."]}, "run_times": {"this_property": ["r²SCAN single point with band energies, 8 runs (4 atoms, 9×9×9 k-mesh): from 6 s (bands at 56 k-points) to 43 s (bands at 320 k-points) on 4 vCPUs (Intel Xeon), summing to 2.2 min.", "r²SCAN single point with band energies (4 atoms, 9×9×9 k-mesh, bands at 1,903 k-points): 9 s on 16 vCPUs (Intel Xeon).", "BoltzTraP2, band interpolation and Boltzmann transport, 5 runs (4 atoms, 6 bands): from 13 s (56 irreducible k-points) to 71 s (1,903 irreducible k-points) on 4 vCPUs (AMD EPYC), summing to 2.3 min.", "Together these used 20 vCPU-minutes."]}}